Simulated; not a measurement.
{"series": "Capture at the levels of Sn_Hf–Li_i in monoclinic HfO₂", "what_changes": "the charge", "about": "These values are gathered from the members' own records, and the series may have further members that aren't given here. A pair of members is compared in the methods that have both. The methods disagree on it if two put it in opposite orders, each by more than any stated margin, and it's otherwise too close to tell if one is within that margin. Signs are counted likewise. A percentage is null where the mean size is within the margin. Agreement between methods doesn't show that they're right.", "quantities": [{"quantity": "the level above the valence band, in eV", "methods_and_checks": ["DFT, in supercells of 120 to 224 sites, with the screened hybrid HSE06, r²SCAN with 1/ε∞ of exact exchange (DD-r²SCAN), the middle-range hybrid HISS and plain r²SCAN. Each has its own band edges and its own curves, along the line between the two charges' minima. A small v is a vacancy. HSE06's levels passed their lab check, missing 55 measured ones, mostly in Si, Ge and GaN, by 0.13 eV on average (10% of the gap), while HISS's and r²SCAN's failed it. HSE06's differences within a host missed by 0.14 eV, nearly their own mean size, its only three in oxides were about 0.4 eV too shallow, and no gate oxide or silicon nitride was checked."], "members": [{"member": "(+1/0)", "note": "0 is never the stable charge.", "HSE06": 4.56, "DD-r²SCAN": 5.12, "HISS": 5.33, "r²SCAN": 3.78}, {"member": "(0/-1)", "note": "0 is never the stable charge. Its own record has further notes.", "HSE06": 4.02, "DD-r²SCAN": 4.55, "HISS": 4.7, "r²SCAN": 3.31}], "agreement": {"margin": 0.03, "all methods": {"on_each_member's_sign": {"agree": 2, "disagree": 0}, "on_each_pair's_order": {"disagree": 0}}, "DD-r²SCAN against HSE06": {"on_each_member's_sign": {"agree": 2, "disagree": 0}, "on_each_pair's_order": {"disagree": 0}, "mean_difference": 0.545, "mean_absolute_difference_as_percent_of_the_mean_size": 12.7, "mean_absolute_difference_in_changes_between_members_as_percent_of_their_mean_size": 5.6}, "HISS against HSE06": {"on_each_member's_sign": {"agree": 2, "disagree": 0}, "on_each_pair's_order": {"disagree": 0}, "mean_difference": 0.725, "mean_absolute_difference_as_percent_of_the_mean_size": 16.9, "mean_absolute_difference_in_changes_between_members_as_percent_of_their_mean_size": 16.7}, "r²SCAN against HSE06": {"on_each_member's_sign": {"agree": 2, "disagree": 0}, "on_each_pair's_order": {"disagree": 0}, "mean_difference": -0.745, "mean_absolute_difference_as_percent_of_the_mean_size": 17.4, "mean_absolute_difference_in_changes_between_members_as_percent_of_their_mean_size": 13.0}}}, {"quantity": "the mean of the two charges' relaxation energies, in eV", "methods_and_checks": ["DFT, in supercells of 120 to 224 sites, with the screened hybrid HSE06, r²SCAN with 1/ε∞ of exact exchange (DD-r²SCAN), the middle-range hybrid HISS and plain r²SCAN. Each has its own band edges and its own curves, along the line between the two charges' minima. A small v is a vacancy. These missed their lab check: 20 in HSE06, mostly in GaN, were too large by 0.17 eV on average (53% of their mean), as an offset and not a factor, though changes within a host were good to 28%."], "members": [{"member": "(+1/0)", "note": "0 is never the stable charge. HSE06's, DD-r²SCAN's, HISS's and r²SCAN's rest on an extended curve.", "HSE06": 1.31, "DD-r²SCAN": 1.41, "HISS": 1.5, "r²SCAN": 1.14}, {"member": "(0/-1)", "note": "0 is never the stable charge. Its own record has further notes.", "HSE06": 1.15, "DD-r²SCAN": 1.21, "HISS": 1.27, "r²SCAN": 1.06}], "agreement": {"margin": 0.03, "all methods": {"on_each_member's_sign": {"agree": 2, "disagree": 0}, "on_each_pair's_order": {"disagree": 0}}, "DD-r²SCAN against HSE06": {"on_each_member's_sign": {"agree": 2, "disagree": 0}, "on_each_pair's_order": {"disagree": 0}, "mean_difference": 0.08, "mean_absolute_difference_as_percent_of_the_mean_size": 6.5, "mean_absolute_difference_in_changes_between_members_as_percent_of_their_mean_size": 25.0}, "HISS against HSE06": {"on_each_member's_sign": {"agree": 2, "disagree": 0}, "on_each_pair's_order": {"disagree": 0}, "mean_difference": 0.155, "mean_absolute_difference_as_percent_of_the_mean_size": 12.6, "mean_absolute_difference_in_changes_between_members_as_percent_of_their_mean_size": 43.7}, "r²SCAN against HSE06": {"on_each_member's_sign": {"agree": 2, "disagree": 0}, "on_each_pair's_order": {"disagree": 0}, "mean_difference": -0.13, "mean_absolute_difference_as_percent_of_the_mean_size": 10.6, "mean_absolute_difference_in_changes_between_members_as_percent_of_their_mean_size": 50.0}}}, {"quantity": "the classical barrier to capturing an electron, in eV, where the level is in the gap and the curves give one under 2.5", "methods_and_checks": ["DFT, in supercells of 120 to 224 sites, with the screened hybrid HSE06, r²SCAN with 1/ε∞ of exact exchange (DD-r²SCAN), the middle-range hybrid HISS and plain r²SCAN. Each has its own band edges and its own curves, along the line between the two charges' minima. A small v is a vacancy. These missed their lab check: half of 16 in HSE06 were 0.12 to 2.3 eV where the measured activation energy is under 0.09, so a high one doesn't show that the real capture is slow."], "members": [{"member": "(+1/0)", "note": "0 is never the stable charge. HSE06's, DD-r²SCAN's, HISS's and r²SCAN's rest on an extended curve.", "HSE06": 0.0, "DD-r²SCAN": 0.0, "HISS": 0.01, "r²SCAN": 0.01}, {"member": "(0/-1)", "note": "0 is never the stable charge. Its own record has further notes.", "HSE06": 0.09, "HISS": 0.09, "r²SCAN": 0.02}]}, {"quantity": "the classical barrier to capturing a hole, in eV, where the level is in the gap and the curves give one under 2.5", "methods_and_checks": ["DFT, in supercells of 120 to 224 sites, with the screened hybrid HSE06, r²SCAN with 1/ε∞ of exact exchange (DD-r²SCAN), the middle-range hybrid HISS and plain r²SCAN. Each has its own band edges and its own curves, along the line between the two charges' minima. A small v is a vacancy. These missed their lab check: half of 16 in HSE06 were 0.12 to 2.3 eV where the measured activation energy is under 0.09, so a high one doesn't show that the real capture is slow."], "members": [{"member": "(+1/0)", "note": "0 is never the stable charge."}, {"member": "(0/-1)", "note": "0 is never the stable charge. Its own record has further notes."}]}]}